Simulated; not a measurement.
{"formula": "TiO2", "space_group": "Pbca", "property": "point defect", "of": {"defect": "S on O's site", "site": ["O", "8c", 0.1829, 0.5103, 0.3511]}, "method": {"name": "HSE06 supercell at one k-point, with the atoms held where r²SCAN left them after a search in PBEsol, and corrected for its size", "program": "VASP 6.6.1, with our DFT code for the band gap and the permittivities, and pydefect 0.10.1 for the correction", "known_error": "This sort of defect wasn't checked systematically, but donors' levels deeper than 0.1 eV were 0.3 eV from measured ones on average, and anion vacancies' 0.5 eV."}, "notes": ["No charge more positive than +4 was calculated, though it may reach one, so a level may be missing. An electron that might trap itself beside it wasn't sought. Only the nearest neighbours are listed, so longer bonds may be left out.", "In such a compound of Ti, HSE06's gap may be too wide as well as too narrow, and the levels' depths err with it.", "The remaining notes are on the crystal's structure and ground state.", "The gap in r²SCAN is typically 20 to 30% too narrow, by our tests."], "caution": "Some of these results are doubtful; see the notes after them.", "values": {"host_band_gap_eV": 3.87, "stable_charges": null, "transition_levels": [{"charges": "+4/0", "above_valence_band_eV": null, "below_conduction_band_eV": null}]}, "structure": {"cell": {"a": 5.135, "b": 9.189, "c": 5.454}, "sites": [["Ti", "8c", 0.1382, 0.129, 0.0944], ["O", "8c", 0.0353, 0.7302, 0.11], ["O", "8c", 0.1829, 0.5103, 0.3511]], "relaxed_in": "r²SCAN", "starting_structure": "a measured one from the Crystallography Open Database"}, "ground_state": {"method": "r²SCAN", "program": "our DFT code", "energy_above_hull_meV_per_atom": 0, "magnetic_order": "none"}, "notes_on_the_results": {"notes": ["Charges from +4 to −2 were calculated, in a supercell of 96 atoms whose images lie 10.7 Å apart. There, at one mean-value k-point, away from Γ, VASP relaxed 21 defect structures with PBEsol, and then, with r²SCAN, the best at each charge that the defect held. A relaxation stops, often at its first step in the second functional, once it is predicted to gain under 4 meV more in the first or 8 meV in the second, and that gain is counted. One that runs out of steps may have up to 50 meV left. The size correction (after Kumagai and Oba) uses a static permittivity of 51 to 78 by axis. Of two sites it is on the one that is lowest at a charge of 0, by 0.07 eV in PBEsol. Its other charges were started only there, and on another site its levels may differ.", "VASP then ran HSE06 on five of the defect's structures and on the perfect cell, with the atoms held. Those are the states that were stable in r²SCAN or might become so, and the hybrid hasn't tested any other charge. The valence-band top is the perfect cell's highest level, moved by r²SCAN's step from its k-point to the true top, and the gap of 3.9 eV is HSE06's by our DFT code.", "As the Fermi level rises through the gap, the defect's charge seems to go from +4 to 0. (+4/0) isn't settled: at a charge of +3, its electron might trap itself in so polar a crystal, and no distortion that would trap it was calculated. Whatever that state's energy, the charges +4 and +2 cross 2.79 eV above the valence-band top and 1.08 eV below the conduction-band bottom. The charge of 0 may not be stable at all, since the state at a charge of +3 may lie lower. No negative state was found to be stable in the gap.", "Counting from the valence-band top, the study from r²SCAN's energies, in the same gap, has (+4/0) at 2.35 eV.", "At a charge of 0, it has 3 Ti at 2.23 to 2.30 Å, where O had 3 Ti at 1.86 to 2.00 Å, and lies 0.4 Å off the site. At a charge of +4, it has 2 O at 1.58 Å, where O had 3 Ti at 1.86 to 2.00 Å (of which 3 Ti are now 2.45 to 3.16 Å away), and lies 1.2 Å off the site, and one Ti atom has moved 1.2 Å away from the defect's site.", "These further numbers aren't settled. By HSE06's own states, at +4, +3, +2, +1 and 0, (+4/0) lies 1.29 eV below the conduction-band bottom, and (+4/+3) lies 0.12 eV inside the conduction band.", "Another form of this crystal is 5 meV per atom lower, so this one may be unstable to a distortion that this supercell can't hold."]}, "run_times": {"this_property": ["Our DFT code, r²SCAN single point (24 atoms, 36 k-points): 10 s on 4 vCPUs (AMD EPYC).", "Our DFT code, HSE06 single point with band energies (24 atoms, 54 k-points, bands at 1 k-point): 77 s on 16 vCPUs (AMD EPYC).", "Our DFT code, r²SCAN single point with band energies (24 atoms, 72 k-points, bands at 4 k-points): 15 s on 4 vCPUs (AMD EPYC).", "Our DFT code, r²SCAN DFPT Γ-point phonons, permittivity and Born charges with their ground state (24 atoms, 72 k-points, further k-points of its own for the field's response): 79 s on 16 vCPUs (AMD EPYC).", "pydefect, finite-size charge corrections, 27 runs: 2 to 4 s each on 4 vCPUs, summing to 65 s.", "Its runs, timed or not, include those on the perfect crystal, and the semilocal search for the defect's structures."]}}